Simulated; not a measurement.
{"series": "Guests making the same hops into vacancies of amorphous Ti₄₂C₁₇N₄₁, in which only the guest changes", "guest": "Ta", "host": "amorphous Ti₄₂C₁₇N₄₁", "what": "One Ta atom on a site of Ti, hopping into a vacancy of that site's element beside it. A real glass needn't diffuse by vacancies, which can close up, above all when it's warm.", "method": "Plane-wave PAW DFT in our DFT code, in neutral cells at the host's own lattice, with a Gaussian smearing of 0.1 eV and no vibrational terms. r²SCAN relaxed the atoms to about 0.025 eV/Å, and ran climbing-image elastic bands to 0.06, at the one k-point (¼, ¼, ¼) and without the program's default test that a top has only one unstable direction. Its energies are single points with a search for lower electronic states, on a shifted 2×2×2 mesh, with a smooth cutoff centred on 510 eV, and are extrapolated to no smearing. PBEsol and RPBE have the same structures, scaled to the host's volume in that functional, with no relaxation or search of their own, so a very low barrier can come out negative. They start from r²SCAN's state, or for a foreign guest from V to Ni afresh, with a moment on it.", "search": "The learned potential PET-MAD-S 1.6 tried 24 random vacancies, each with up to three of its nearest like atoms. 22 stayed open at both ends of a hop with a barrier, and each took its easiest such hop. r²SCAN ran 12 of them for the host's own atom, and these are among those that it confirmed. So they aren't a fair sample of all its sites, and probably favour that atom over a guest. A guest starts from that atom's band. The potential also relaxed three bowed paths for it, and r²SCAN ran the lowest that went another way, if that was about as low. Other neighbours' hops, and the vacancy's way back round the guest, weren't tried.", "definitions": "The substitution energy is that of exchanging a host atom for the guest, with both elements as reservoirs. It and the binding count from any lower state to which the host relaxed once its atom was put back (host_settled_by_eV). A vacancy's formation energy is against its own element too. The binding is positive where the guest makes the vacancy cheaper to form. The barrier is the path's top over its start. The activation over the host's own atom is the guest's barrier, less that atom's on the same hop and less the binding. An element's reference is its crystal, relaxed in each functional: body-centred cubic Ta; hexagonal close-packed Ti. A rate is (kT/h) exp(−barrier/kT), with that prefactor assumed, for a guest that is already at the start. It ignores the hop back, and so is no rate of diffusion. Neighbours lie within 0.45 Å of the sum of the two covalent radii. Charges and volumes are Bader's, and are null where the program warned of unstable basins at or beside the guest, and for Be, whose charges proved erratic. Moments are Hirshfeld's, and in a host that is otherwise no magnet a small one on the cell alone may be an artefact. atoms_near lists those within 3.6 Å of the guest, by their x, y and z from it in Å. band is at the one k-point, and gives each image's distance of the guest from its start in Å, and its energy in eV. Of the other bands, an unfinished one was usually stopped as too high, so its top is no saddle, and one to no well ends under 0.05 eV below its top. band's_warnings are the program's own codes. estimated_change_at_a_relaxed_volume_eV comes from the pressures and the bulk modulus, and isn't included in any value.", "lab_check": "This sort of host hasn't been checked. In metallic glasses, changes between guests in the main method's mean activation over the host's own atom missed those in measured activation energies of diffusion by 105% of their size.", "known_errors": "Sites differ, and one guest's barriers in one host scatter by a median 60% of their mean. A missed path leaves a barrier too high. Twice as many bowed paths from another seed moved 48 barriers by a mean of 0.000 eV (0.0% of their mean size). Going from the one k-point to the mesh moved 1309 barriers of voids and vacancies by a mean of 0.05 eV (5% of their mean size), and a 3×3×3 mesh then moved 16 voids' barriers by a mean of 0.02 eV (1% of their mean size). VASP's r²SCAN, on the same structures, differed from 23 barriers by a mean of 0.005 eV (0.5% of their mean size). The test of a top's order left 13 voids' barriers unchanged, 12 of them in metallic glasses. Three more, in trial cells of nitrides, gave no comparison, as the repeat found a lower start. No larger cell was tried.", "the_host": {"cells": "3 periodic cells with no surface, chosen from four or five for a low energy and no strong Bragg peak, though so small a cell can be partly ordered or demixed. Learned potentials quenched them from the melt (NEP89, under 1 GPa, at about 100 K/ps; PET-MAD-S 1.6 at about 800 K/ps), with springs to keep hot anions from pairing. The learned PET-MAD-S 1.6 annealed each briefly and kept whichever of 380 or more local disturbances, swaps of unlike atoms among them, lowered it, and r²SCAN relaxed it to about zero stress. Such a glass can still settle further, and a deposited film can be more porous, less pure or crystalline.", "atoms_in_a_cell": {"C": 20, "N": 50, "Ti": 50}, "in_r²SCAN_without_spin": {"density_g_cm3": 4.28, "one_cell's_rough_bulk_modulus_GPa": 150, "states_at_the_Fermi_level_per_eV_and_atom": 0.25, "mean_Bader_charges_e": {"C": -0.75, "N": -1.59, "Ti": 1.89}}}, "over_the_hops": {"on_Ti_sites": {"substitution_energy_eV": {"count": 4, "mean": {"r²SCAN": 0.91, "PBEsol": 0.76, "RPBE": 0.82}, "r²SCAN's_range": [0.62, 1.1], "r²SCAN's_standard_error": 0.11, "methods'_agreement_beyond_0.05_eV": {"on_each_member's_sign": {"agree": 4, "disagree": 0}, "on_each_pair's_order": {"agree": 5, "disagree": 0, "too_close_to_tell": 1}}}, "binding_to_the_vacancy_eV": {"count": 4, "mean": {"r²SCAN": 0.12, "PBEsol": 0.12, "RPBE": 0.09}, "r²SCAN's_range": [0.05, 0.17], "r²SCAN's_standard_error": 0.03, "methods'_agreement_beyond_0.05_eV": {"on_each_member's_sign": {"agree": 2, "disagree": 0, "too_close_to_tell": 2}, "on_each_pair's_order": {"agree": 2, "disagree": 1, "too_close_to_tell": 3}}}, "barrier_eV": {"count": 4, "mean": {"r²SCAN": 1.99, "PBEsol": 1.92, "RPBE": 1.84}, "r²SCAN's_range": [1.27, 2.68], "r²SCAN's_standard_error": 0.3, "methods'_agreement_beyond_0.05_eV": {"on_each_member's_sign": {"agree": 4, "disagree": 0}, "on_each_pair's_order": {"agree": 6, "disagree": 0}}}, "activation_over_the_host's_own_atom_eV": {"count": 4, "mean": {"r²SCAN": 0.46, "PBEsol": 0.42, "RPBE": 0.42}, "r²SCAN's_range": [0.28, 0.84], "r²SCAN's_standard_error": 0.13, "methods'_agreement_beyond_0.05_eV": {"on_each_member's_sign": {"agree": 4, "disagree": 0}, "on_each_pair's_order": {"agree": 4, "disagree": 0, "too_close_to_tell": 2}}}}}, "hops": [{"hop": 1, "cell": 1, "between_sites_of": "Ti", "barrier_eV": {"r²SCAN": 2.68, "PBEsol": 2.64, "RPBE": 2.44}, "end_over_start_eV": {"r²SCAN": -0.11, "PBEsol": -0.17, "RPBE": -0.24}, "substitution_energy_eV": {"r²SCAN": 0.62, "PBEsol": 0.48, "RPBE": 0.56}, "binding_to_the_vacancy_eV": {"r²SCAN": 0.14, "PBEsol": 0.22, "RPBE": 0.09}, "activation_over_the_host's_own_atom_eV": {"r²SCAN": 0.84, "PBEsol": 0.78, "RPBE": 0.78}, "barrier_of_the_host's_own_atom_eV": {"r²SCAN": 1.7, "PBEsol": 1.65, "RPBE": 1.57}, "vacancy's_formation_energy_with_no_guest_eV": {"r²SCAN": 4.59, "PBEsol": 5.22, "RPBE": 3.99}, "log10_of_the_hop's_rate_per_s": {"100 °C": {"r²SCAN": -23.3, "PBEsol": -22.8, "RPBE": -20.1, "spread": 3.2}, "400 °C": {"r²SCAN": -6.9, "PBEsol": -6.6, "RPBE": -5.1, "spread": 1.8}}, "in_r²SCAN": {"with_no_vacancy": {"distance_from_the_site_Å": 0.0, "neighbours": {"C": {"count": 1, "shortest_Å": 2.2, "mean_Å": 2.2}, "N": {"count": 5, "shortest_Å": 2.07, "mean_Å": 2.13}, "Ti": {"count": 9, "shortest_Å": 2.65, "mean_Å": 3.21}}, "charge_e": 2.33, "volume_Å³": 11.2, "moment_μB": 0.0}, "at_the_start": {"neighbours": {"C": {"count": 1, "shortest_Å": 2.1, "mean_Å": 2.1}, "N": {"count": 5, "shortest_Å": 1.93, "mean_Å": 2.2}, "Ti": {"count": 8, "shortest_Å": 2.8, "mean_Å": 3.22}}, "charge_e": 2.41, "volume_Å³": 11.4, "moment_μB": 0.0, "atoms_near": "N -0.85 1.16 1.29; N 1.89 0.54 0.24; C 0.42 -1.45 1.46; N -1.70 0.52 -1.18; N 0.85 0.33 -2.26; N -0.57 -2.09 -1.28; Ti -0.80 -0.51 -2.63; Ti 2.65 -1.12 0.65; Ti -2.48 1.65 0.18; Ti 0.17 -2.99 0.21; N 1.10 3.05 -0.93; Ti 2.51 2.30 0.51; Ti -0.40 3.09 1.49; Ti -1.32 -1.98 2.64; Ti 1.02 2.17 -2.67"}, "at_the_top": {"neighbours": {"C": {"count": 1, "shortest_Å": 1.96, "mean_Å": 1.96}, "N": {"count": 3, "shortest_Å": 1.93, "mean_Å": 2.04}, "Ti": {"count": 8, "shortest_Å": 2.86, "mean_Å": 3.29}}, "charge_e": 2.32, "volume_Å³": 13.0, "moment_μB": 0.0, "atoms_near": "N -1.71 0.70 0.55; N 1.80 0.01 -0.73; C 0.06 -1.85 0.63; N 0.67 1.85 1.09; Ti 2.07 1.91 -0.47; Ti -1.14 2.60 0.73; Ti 2.34 -1.74 -0.34; N -2.23 0.09 -2.08; N 0.63 2.48 -1.92; Ti -3.06 1.09 -0.74; N 0.41 -0.22 -3.36; Ti -0.38 -3.34 -0.71; C -0.80 0.11 3.40; N 2.60 -1.46 1.87; Ti -1.82 -2.46 1.82; Ti -2.70 0.72 2.23"}, "moving_most_across_the_top": "the guest", "at_the_end": {"neighbours": {"C": {"count": 2, "shortest_Å": 2.12, "mean_Å": 2.18}, "N": {"count": 4, "shortest_Å": 1.9, "mean_Å": 2.19}, "Ti": {"count": 8, "shortest_Å": 2.87, "mean_Å": 3.18}}, "charge_e": 2.36, "volume_Å³": 11.1, "moment_μB": 0.0}, "jump_Å": 2.25, "neighbours_left_behind": 7, "other_atoms_that_moved_over_1_Å": [], "band": [[0.0, 0.0], [0.2, 0.21], [0.5, 1.04], [1.2, 2.63], [1.7, 1.53], [2.2, 0.02], [2.2, -0.13]], "moved_with_spin": false, "rise_in_the_cell's_pressure_from_start_to_top_GPa": 0.83, "estimated_change_at_a_relaxed_volume_eV": {"barrier": -0.05}}}, {"hop": 2, "cell": 2, "between_sites_of": "Ti", "barrier_eV": {"r²SCAN": 2.24, "PBEsol": 2.12, "RPBE": 2.07}, "end_over_start_eV": {"r²SCAN": 1.05, "PBEsol": 0.92, "RPBE": 0.8}, "substitution_energy_eV": {"r²SCAN": 0.87, "PBEsol": 0.69, "RPBE": 0.78}, "binding_to_the_vacancy_eV": {"r²SCAN": 0.13, "PBEsol": 0.01, "RPBE": 0.13}, "activation_over_the_host's_own_atom_eV": {"PBEsol": 0.27, "RPBE": 0.27}, "barrier_of_the_host's_own_atom_eV": {"PBEsol": 1.84, "RPBE": 1.67}, "vacancy's_formation_energy_with_no_guest_eV": {"r²SCAN": 3.32, "PBEsol": 3.8, "RPBE": 2.87}, "log10_of_the_hop's_rate_per_s": {"100 °C": {"r²SCAN": -17.4, "PBEsol": -15.7, "RPBE": -15.0, "spread": 2.4}, "400 °C": {"r²SCAN": -3.6, "PBEsol": -2.7, "RPBE": -2.3, "spread": 1.3}}, "in_r²SCAN": {"with_no_vacancy": {"distance_from_the_site_Å": 0.1, "neighbours": {"C": {"count": 1, "shortest_Å": 2.01, "mean_Å": 2.01}, "N": {"count": 4, "shortest_Å": 1.94, "mean_Å": 2.06}, "Ti": {"count": 11, "shortest_Å": 2.82, "mean_Å": 3.26}}, "charge_e": 2.29, "volume_Å³": 10.8, "moment_μB": 0.0}, "at_the_start": {"neighbours": {"C": {"count": 1, "shortest_Å": 1.99, "mean_Å": 1.99}, "N": {"count": 4, "shortest_Å": 1.95, "mean_Å": 2.05}, "Ti": {"count": 10, "shortest_Å": 2.85, "mean_Å": 3.27}}, "charge_e": 2.39, "volume_Å³": 10.9, "moment_μB": 0.0, "cell's_moment_μB": 0.5, "atoms_near": "N -0.75 -1.48 -1.02; C -1.31 1.32 -0.72; N -1.17 -0.48 1.60; N 1.75 -0.43 1.02; N 1.17 0.56 -1.71; Ti -0.42 0.56 -2.77; Ti -2.36 -1.72 0.27; N 1.22 2.71 0.00; Ti -2.67 0.96 1.04; Ti 0.69 -1.57 2.49; N 1.88 -2.31 -1.38; Ti 2.58 1.77 -0.99; N -0.27 -3.13 1.07; C -2.23 2.27 -0.95; Ti 3.11 -1.18 -0.31; Ti -0.50 3.32 0.57; Ti 0.14 -3.35 -0.88"}, "at_the_top": {"neighbours": {"C": {"count": 1, "shortest_Å": 2.0, "mean_Å": 2.0}, "N": {"count": 4, "shortest_Å": 1.96, "mean_Å": 2.14}, "Ti": {"count": 9, "shortest_Å": 2.81, "mean_Å": 3.24}}, "charge_e": 2.37, "volume_Å³": 11.3, "moment_μB": 0.0, "cell's_moment_μB": 0.6, "atoms_near": "N -1.14 -1.45 0.68; C -1.29 0.26 -1.51; N 1.71 -1.23 -0.09; N -1.46 1.37 0.85; N 1.15 1.75 -1.00; Ti -0.41 2.74 -0.50; Ti -2.90 -0.07 -0.05; Ti 0.77 -2.57 1.36; N 2.07 1.13 1.89; N 0.74 -1.23 2.66; N 1.22 -0.34 -2.90; C -2.18 1.23 -1.96; Ti 3.00 -0.34 1.03; Ti -0.56 -0.51 -3.24; Ti 2.53 0.80 -2.08; N -0.75 -2.49 -2.17; Ti -1.79 -2.88 -0.54; Ti 2.39 2.46 0.47; C -0.15 -0.58 3.42; N 0.44 3.31 1.13"}, "moving_most_across_the_top": "the guest", "at_the_end": {"neighbours": {"C": {"count": 2, "shortest_Å": 2.31, "mean_Å": 2.38}, "N": {"count": 5, "shortest_Å": 2.0, "mean_Å": 2.14}, "Ti": {"count": 8, "shortest_Å": 2.87, "mean_Å": 3.15}}, "charge_e": 2.34, "volume_Å³": 11.1, "moment_μB": 0.0, "cell's_moment_μB": 0.6}, "jump_Å": 2.51, "neighbours_left_behind": 9, "other_atoms_that_moved_over_1_Å": [], "band": [[0.0, 0.0], [0.1, 0.06], [0.3, 0.52], [0.9, 1.79], [1.5, 2.27], [2.0, 1.57], [2.3, 1.41], [2.4, 1.25], [2.5, 1.2], [2.5, 1.11], [2.5, 1.05]], "moved_with_spin": false, "rise_in_the_cell's_pressure_from_start_to_top_GPa": -0.02, "estimated_change_at_a_relaxed_volume_eV": {"barrier": 0.0}}}, {"hop": 3, "cell": 2, "between_sites_of": "Ti", "barrier_eV": {"r²SCAN": 1.27, "PBEsol": 1.32, "RPBE": 1.15}, "end_over_start_eV": {"r²SCAN": -0.81, "PBEsol": -0.67, "RPBE": -0.58}, "substitution_energy_eV": {"r²SCAN": 1.1, "PBEsol": 0.93, "RPBE": 0.98}, "binding_to_the_vacancy_eV": {"r²SCAN": 0.17, "PBEsol": 0.15, "RPBE": 0.14}, "activation_over_the_host's_own_atom_eV": {"r²SCAN": 0.28, "PBEsol": 0.3, "RPBE": 0.19}, "barrier_of_the_host's_own_atom_eV": {"r²SCAN": 0.81, "PBEsol": 0.87, "RPBE": 0.83}, "vacancy's_formation_energy_with_no_guest_eV": {"r²SCAN": 4.2, "PBEsol": 4.57, "RPBE": 3.5}, "log10_of_the_hop's_rate_per_s": {"100 °C": {"r²SCAN": -4.2, "PBEsol": -5.0, "RPBE": -2.7, "spread": 2.3}, "400 °C": {"r²SCAN": 3.7, "PBEsol": 3.3, "RPBE": 4.5, "spread": 1.2}}, "in_r²SCAN": {"with_no_vacancy": {"distance_from_the_site_Å": 0.1, "neighbours": {"C": {"count": 2, "shortest_Å": 2.21, "mean_Å": 2.26}, "N": {"count": 5, "shortest_Å": 2.1, "mean_Å": 2.2}, "Ti": {"count": 10, "shortest_Å": 2.73, "mean_Å": 3.06}}, "charge_e": 1.92, "volume_Å³": 11.4, "moment_μB": 0.0}, "at_the_start": {"neighbours": {"C": {"count": 2, "shortest_Å": 2.16, "mean_Å": 2.26}, "N": {"count": 5, "shortest_Å": 2.11, "mean_Å": 2.21}, "Ti": {"count": 9, "shortest_Å": 2.71, "mean_Å": 3.08}}, "charge_e": 1.95, "volume_Å³": 11.8, "moment_μB": 0.0, "atoms_near": "N -1.33 1.61 -0.32; N -0.96 -1.71 0.89; C 1.73 -0.72 -1.08; N -1.44 -0.72 -1.52; N 1.14 -0.96 1.70; N 1.01 1.74 1.17; C -1.38 -0.72 1.76; Ti 0.07 0.62 2.64; Ti 1.02 -2.55 0.22; Ti -1.08 1.28 -2.31; Ti -2.58 0.97 1.10; N 2.69 -1.42 -0.57; Ti -0.47 2.94 0.93; Ti -1.82 -2.47 -0.69; Ti -0.01 -1.63 -2.72; Ti 1.78 0.71 -2.63; N -1.52 2.01 2.35; N -0.19 -3.21 -1.30"}, "at_the_top": {"neighbours": {"C": {"count": 1, "shortest_Å": 2.22, "mean_Å": 2.22}, "N": {"count": 4, "shortest_Å": 1.97, "mean_Å": 2.06}, "Ti": {"count": 8, "shortest_Å": 2.75, "mean_Å": 3.21}}, "charge_e": 2.12, "volume_Å³": 13.1, "moment_μB": 0.0, "atoms_near": "N 0.15 1.55 1.21; N -1.79 0.75 -0.37; N 0.03 -1.28 1.59; C 1.04 -1.06 -1.65; N 1.41 -1.66 -0.57; Ti -1.16 0.18 2.48; Ti -0.20 -2.92 0.09; N -2.05 -2.08 0.70; Ti -1.48 2.58 0.80; Ti 0.77 0.32 -2.99; Ti 1.95 2.36 1.10; N 3.08 1.15 0.09; C -2.52 -1.27 1.69; Ti -2.15 0.65 -2.46; N -2.69 -1.28 -1.96; Ti -3.50 0.37 0.71; N -0.49 1.98 -2.96"}, "moving_most_across_the_top": "the guest", "at_the_end": {"neighbours": {"C": {"count": 3, "shortest_Å": 2.17, "mean_Å": 2.27}, "N": {"count": 4, "shortest_Å": 2.07, "mean_Å": 2.09}, "Ti": {"count": 7, "shortest_Å": 2.79, "mean_Å": 3.09}}, "charge_e": 2.27, "volume_Å³": 11.0, "moment_μB": 0.0}, "jump_Å": 2.51, "neighbours_left_behind": 10, "other_atoms_that_moved_over_1_Å": [], "band": [[0.0, 0.0], [0.3, 0.4], [0.7, 1.16], [1.2, 1.3], [1.6, 1.23], [2.0, 1.05], [2.5, -0.39], [2.5, -0.75]], "moved_with_spin": false, "rise_in_the_cell's_pressure_from_start_to_top_GPa": 0.68, "estimated_change_at_a_relaxed_volume_eV": {"barrier": -0.03}}}, {"hop": 4, "cell": 3, "between_sites_of": "Ti", "barrier_eV": {"r²SCAN": 1.77, "PBEsol": 1.6, "RPBE": 1.7}, "end_over_start_eV": {"r²SCAN": 0.59, "PBEsol": 0.49, "RPBE": 0.61}, "substitution_energy_eV": {"r²SCAN": 1.06, "PBEsol": 0.93, "RPBE": 0.94}, "binding_to_the_vacancy_eV": {"r²SCAN": 0.05, "PBEsol": 0.1, "RPBE": 0.02}, "activation_over_the_host's_own_atom_eV": {"r²SCAN": 0.43, "PBEsol": 0.35, "RPBE": 0.43}, "barrier_of_the_host's_own_atom_eV": {"r²SCAN": 1.29, "PBEsol": 1.15, "RPBE": 1.25}, "vacancy's_formation_energy_with_no_guest_eV": {"r²SCAN": 3.02, "PBEsol": 3.43, "RPBE": 2.49}, "log10_of_the_hop's_rate_per_s": {"100 °C": {"r²SCAN": -11.0, "PBEsol": -8.7, "RPBE": -10.0, "spread": 2.3}, "400 °C": {"r²SCAN": -0.1, "PBEsol": 1.2, "RPBE": 0.4, "spread": 1.3}}, "in_r²SCAN": {"with_no_vacancy": {"distance_from_the_site_Å": 0.0, "neighbours": {"C": {"count": 3, "shortest_Å": 2.14, "mean_Å": 2.21}, "N": {"count": 4, "shortest_Å": 1.93, "mean_Å": 2.13}, "Ti": {"count": 7, "shortest_Å": 2.81, "mean_Å": 3.08}}, "charge_e": 2.19, "volume_Å³": 11.0, "moment_μB": 0.0, "cell's_moment_μB": 0.6}, "at_the_start": {"neighbours": {"C": {"count": 3, "shortest_Å": 2.16, "mean_Å": 2.25}, "N": {"count": 4, "shortest_Å": 1.92, "mean_Å": 2.11}, "Ti": {"count": 5, "shortest_Å": 2.8, "mean_Å": 2.99}}, "charge_e": 2.3, "volume_Å³": 11.0, "moment_μB": 0.0, "atoms_near": "N -1.79 0.66 -0.16; N 0.82 1.35 -1.14; C 1.22 -0.80 1.59; C -0.89 -2.00 -0.24; N 1.94 -1.08 0.48; N 0.25 1.82 1.41; C -0.63 -1.62 -1.65; Ti -1.03 2.42 -0.94; Ti 1.01 -2.79 -0.29; Ti -2.70 -1.12 -0.71; Ti 2.06 2.20 0.50; Ti 0.72 0.67 2.97"}, "at_the_top": {"neighbours": {"C": {"count": 2, "shortest_Å": 2.15, "mean_Å": 2.21}, "N": {"count": 4, "shortest_Å": 1.93, "mean_Å": 2.16}, "Ti": {"count": 8, "shortest_Å": 2.81, "mean_Å": 3.18}}, "charge_e": 2.19, "volume_Å³": 12.1, "moment_μB": 0.0, "atoms_near": "N -0.05 1.82 0.66; N 1.24 -1.58 -0.27; C -1.86 -1.07 -0.11; C -1.44 -1.27 1.20; N -0.26 -0.41 -2.23; N 1.05 -0.22 2.12; Ti -0.11 -2.41 -1.44; Ti 0.28 -2.34 1.65; N 1.36 1.88 -1.81; Ti -2.32 -0.35 -1.86; Ti 2.69 -0.90 0.99; C 0.44 0.20 3.22; Ti 1.10 2.25 2.30; Ti 0.91 3.27 -0.45; Ti -1.69 2.69 1.31; Ti 1.67 0.34 -2.99; C 0.30 -1.22 -3.22"}, "moving_most_across_the_top": "the guest", "at_the_end": {"neighbours": {"C": {"count": 1, "shortest_Å": 2.37, "mean_Å": 2.37}, "N": {"count": 4, "shortest_Å": 1.94, "mean_Å": 2.05}, "Ti": {"count": 9, "shortest_Å": 2.82, "mean_Å": 3.1}}, "charge_e": 1.9, "volume_Å³": 13.0, "moment_μB": 0.0}, "jump_Å": 2.79, "neighbours_left_behind": 7, "other_atoms_that_moved_over_1_Å": [], "band": [[0.0, 0.0], [0.0, 0.02], [0.2, 0.39], [0.6, 0.79], [1.1, 1.17], [1.5, 1.58], [1.7, 1.76], [2.1], [2.5, 1.23], [2.7, 0.77], [2.8, 0.67]], "moved_with_spin": false, "rise_in_the_cell's_pressure_from_start_to_top_GPa": -0.79, "estimated_change_at_a_relaxed_volume_eV": {"barrier": 0.0}}}], "run_times": ["r²SCAN relaxations and elastic bands in our DFT code, for a hop into a vacancy, 4 runs (119 atoms): 29 to 48 s each on one H200.", "searches for lower electronic states, and single points in r²SCAN, PBEsol and RPBE, in our DFT code, 7 runs (119 to 120 atoms): 31 to 98 s each on one H200.", "a search for paths on the learned potential PET-MAD-S 1.6, 4 runs (119 atoms): 468 to 796 s each on 4 vCPUs (AMD EPYC).", "r²SCAN relaxations and elastic bands in our DFT code, for a hop into a vacancy, 4 runs (119 atoms): 29 to 55 s each on one H100.", "searches for lower electronic states, and single points in r²SCAN, PBEsol and RPBE, in our DFT code, 8 runs (119 to 120 atoms): 31 to 143 s each on one H100.", "r²SCAN relaxations in our DFT code, of a guest on the host's site, 4 runs (120 atoms): 124 to 192 s each on 8 vCPUs (AMD EPYC).", "r²SCAN relaxation of an element's crystal in our DFT code, 2 runs (1 to 2 atoms): 11 to 12 s each on 8 vCPUs (AMD EPYC).", "PBEsol relaxation of an element's crystal in our DFT code, 2 runs (1 to 2 atoms): 8 s each on 8 vCPUs (AMD EPYC).", "RPBE relaxation of an element's crystal in our DFT code, 2 runs (1 to 2 atoms): 8 to 9 s each on 8 vCPUs (AMD EPYC)."]}